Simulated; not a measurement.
{"step": "Rh(EtCp)(cod)* → Rh(cod)* + (EtCp)*", "covered_by": "NH*, 9 in the cell, or 5.7 a nm²", "abbreviations": {"EtCp": "ethylcyclopentadienyl, C7H9", "cod": "1,5-cyclooctadiene, C8H12"}, "face": "Rh(111)", "about": "Part of a network of reactions for the thermal atomic layer deposition of Rh on itself. The slab was cut from the crystal at rev-vdW-DF2's lattice (a = 3.811 Å), and is 6.6 Å thick, with its lowest 50% of atoms held. In rev-vdW-DF2's tests of this slab with Cl, CO and an adatom, a finer k-mesh than the energies' moved an energy of adsorption by up to 0.01 eV (0.6%), a wider cell (where the site was the same) by 0.04 eV (2.1%), and more held layers by 0.06 eV (3.0%), where the percentages are of those energies' mean size. The clean slab has no moment in rev-vdW-DF2, but r²SCAN+rVV10 has a magnetic state that is 3 meV an atom lower, which isn't used.", "method": "Plane-wave PAW DFT in our DFT code. rev-vdW-DF2 made the structures and vibrations, from starts that learned potentials proposed, and r²SCAN+rVV10, optB88-vdW and RPBE are single points on those structures. optB88-vdW is close kin to rev-vdW-DF2, so their agreement shows little. RPBE has no dispersion, so it binds large fragments too weakly, to the slab and to each other. A star marks what is adsorbed. Energies are electronic, with no zero-point energy unless they say so. PET-MAD ran with D3 dispersion. The slab is Rh100, with its lowest 50 atoms held, in a cell of 1.57 nm² by 30 Å, with a dipole correction. Its k-mesh is 2×2 shifted for structures and 3×3 for energies, which are extrapolated from a Gaussian smearing of 0.2 eV. Each energy had a search for lower electronic states. rev-vdW-DF2's also tested for a magnet, and the other methods have spin only where it found one. In a bond or a structure the slab's atoms are marked (s) and the layer's (l), and z is from the slab's highest atom under the layer alone. Atoms count as bonded within 1.22 times the sum of their covalent radii plus 0.1 Å, and hollows of different stacking aren't told apart. Wavenumbers are with the slab held still, so by the reduced mass the stretch of a bond to one of its atoms is too low, by up to about half where that atom is much the lighter. The layer is held still too, so the stretch of a heavy atom's bond to one of its light atoms can be several times too low. The layer's copies are spectators, and whatever the equation names is added to them. Every structure has that same count, which stay whole on the slab but are arranged anew, and its energy is taken against the layer alone, as its own search arranged it, which needn't be the lowest way. What is added can squeeze the spectators into the rest of a small cell, which can cost more than on a wide face at this coverage. Only a metal atom that is added, bare or in a complex, may bond to spectators, and not if one of its ligands is their like. Any other bond to one counts as another species, and so as another step. Whether such a layer would form, or last at a process's temperature, isn't tested here. Each reactant and product is at its lowest found, in a cell of its own with the whole layer. But Rh(EtCp)(cod)* was sought by landing the free molecule, so a lower form may lie behind a barrier. A path may pass through such a form, and the values still count from the given one.", "the_layer_alone_in_rev-vdW-DF2": {"copies_by_their_bonds": {"N to 3 Rh": 9}}, "search": "The learned potential PET-MAD began 32 scans, tried tops in 144 further arrangements of the spectators, and refined the lowest. DFT tried 2 of its lowest paths, and a lower one may exist. Moves between sites, of the spectators too, are taken to be faster than the step.", "known_errors": ["Against 15 barriers of small molecules on Ru, Rh, Ir and NiAl, derived from measurements (three are those of functionals that match molecular beams, one of them RPBE), the mean absolute error was 0.41 eV (46% of the mean size) in rev-vdW-DF2, 0.50 (55%) in r²SCAN+rVV10, 0.35 (39%) in optB88-vdW and 0.16 (18%) in RPBE. On average rev-vdW-DF2 put the 7 from the gas 0.56 eV (77%) too low, the 5 splittings on the surface 0.29 eV (31%) too low and the 3 recombinations 0.28 eV (22%) too high. In rev-vdW-DF2, 29 differences between them of over 0.2 eV (0.87 on average) were 58% off, and 86% had the right sign. So rev-vdW-DF2 missed our pass mark (0.2 eV and 25%, with differences under 50% off and 85% right in sign). RPBE met it. Trends between faces are barely tested. No measured case had a halogen, a precursor or a large ligand, or was on Mo or a silicide.", "In all 26 whole reactions that were checked against tabulated enthalpies (of metal halides, carbonyls and RuO₄), all four methods put the way from the gaseous precursor to the film too far uphill, by a mean 1.6 to 1.9 eV a molecule (47% to 57% of the mean size). Their spread doesn't show this error, and how it's shared among the steps is unknown.", "That check is of clean faces. Among spectators only two values were checked, water's binding among O on Ru and CO's barrier to burning among O on Rh (with 0.44 of a layer, against the measured 0.5), and the mean absolute error was 0.18 eV (20% of the mean size) in rev-vdW-DF2, 0.33 (37%) in r²SCAN+rVV10, 0.18 (21%) in optB88-vdW and 0.27 (30%) in RPBE. These are too few for a pass.", "A lower arrangement may exist. A fragment that is no step's reactant has seldom had such a start.", "It found one for 1 of the 2 that had none.", "In 14 random cases with no spin in the narrower cells, VASP's r²SCAN+rVV10 gave the saddles' heights over their two ends within 0.008 eV of this program's on average (1.0% of their mean size), and 0.04 eV at worst."], "outcome": "The top is a saddle that was converged on DFT's forces, with a negative curvature along its mode. DFT relaxations from its two sides gave the structures before and after it. Those could stop at 0.05 eV/Å, so either may be a shelf and no true minimum. The saddle's mode hardly changes the reacting Rh–C distance, so it's mainly another motion, such as a turn, a slide or an approach to the slab.", "top_above_the_reactants_eV": {"covered": {"rev-vdW-DF2": 1.24, "r²SCAN+rVV10": 1.09, "optB88-vdW": 1.32, "RPBE": 2.1, "range": "1.01 eV, 70% of their mean size (0.23 eV without RPBE)"}}, "top_above_the_free_molecule_eV": {"covered": {"rev-vdW-DF2": 0.24, "r²SCAN+rVV10": -0.18, "optB88-vdW": 0.08, "RPBE": 2.57, "range": "2.75 eV, 358% of their mean size (0.42 eV without RPBE)", "signs": "differ"}}, "rates": {"about": "By transition-state theory, at kT/h over the highest in free energy of the top and the two sides, with no tunnelling, diffusion or count of equivalent paths. Where two fragments meet, a constant is per site, and is to be multiplied by both coverages. The adsorbate's atoms vibrate harmonically on a rigid slab, with imaginary modes and those under 50 cm⁻¹ raised to that, which understates the entropy of what is loosely bound. They leave out the layer's own vibrations and the entropy of its arrangements. The products apart have no energy here, so no rise to them is counted.", "°C": [200, 300, 400], "forward": {"rev-vdW-DF2_zero_point_change_to_the_top_eV": -0.18, "rev-vdW-DF2_prefactor_over_the_top_at_300_°C_per_s": "6.1e+12", "log10_rate_constant_per_s": {"rev-vdW-DF2": [1.4, 3.4, 4.9], "r²SCAN+rVV10": [3.0, 4.8, 6.1], "optB88-vdW": [0.5, 2.7, 4.3], "RPBE": [-7.8, -4.2, -1.6], "range": [10.8, 9.0, 7.7], "range_without_RPBE": [2.5, 2.1, 1.8]}}, "from_the_gas": {"about": "Of an ideal gas that is trapped at every collision, and then either leaves or takes this step, on 15 sites a nm². It assumes a free way to where the path begins, which may be a ready hole in the layer, so the real chance may be orders of magnitude lower.", "collisions_per_site_and_s_at_10_Pa": [4600.0, 4200.0, 3900.0], "log10_chance_per_collision_if_the_way_in_is_free": {"rev-vdW-DF2": [-7.0, -6.6, -6.2], "r²SCAN+rVV10": [-2.6, -2.9, -3.2], "optB88-vdW": [-5.3, -5.2, -5.1], "RPBE": [-31.8, -27.1, -23.7], "range": [29.2, 24.2, 20.5], "range_without_RPBE": [4.4, 3.7, 3.0]}}}, "in_rev-vdW-DF2": {"apart": {"Rh(EtCp)(cod)*": "it lies clear of the slab"}, "along_the_path": {"before": {"eV_against_the_top_on_the_structures_mesh": -0.84, "parting_Rh1–C14_Å": 2.36, "bonded": "C to 1 Rh"}, "top": {"eV_against_the_top_on_the_structures_mesh": 0.0, "parting_Rh1–C14_Å": 2.23, "bonded": "C to 1 Rh (×3)"}, "after": {"eV_against_the_top_on_the_structures_mesh": -1.01, "parting_Rh1–C14_Å": 3.4, "bonded": "Rh to 3 Rh; C to 1 Rh (×2); C to 3 Rh; H to 1 Rh"}}, "at_the_top": {"bonds_to_the_slab_Å": {"C10–Rh(s)": [2.2], "C12–Rh(s)": [2.13], "C14–Rh(s)": [2.28]}, "own_bonds_Å": {"C2–C6": 1.53, "C6–C9": 1.5, "C9–C10": 1.46, "Rh1–C12": 2.33, "C10–C12": 1.49, "Rh1–H13": 1.97, "C12–H13": 1.17, "Rh1–C14": 2.23, "C12–C14": 1.49, "C9–C16": 1.39, "C14–C16": 1.45, "Rh1–C18": 2.16, "Rh1–C20": 2.09, "C18–C20": 1.42, "C20–C22": 1.51, "C22–C25": 1.55, "Rh1–C28": 2.15, "C25–C28": 1.52, "Rh1–C30": 2.12, "C28–C30": 1.41, "C30–C32": 1.51, "C18–C35": 1.52, "C32–C35": 1.54}, "bader_charge_e": -0.12, "bader_charges_e": {"Rh1": 0.41, "C2": 0.02, "C6": 0.05, "C9": -0.03, "C10": -0.09, "C12": -0.18, "C14": -0.22, "C16": -0.07, "C18": -0.1, "C20": -0.07, "C22": 0.04, "C25": 0.05, "C28": -0.08, "C30": -0.07, "C32": 0.06, "C35": 0.06}, "work_function_eV": {"the_layer_alone": 3.68, "with_it": 3.29}, "wavenumbers_cm-1": "53i 38 47 51 57 66 68 79 112 117 134 164 176 189 234 245 254 263 306 316 331 367 385 421 438 472 479 492 517 548 591 612 663 670 690 746 749 759 775 796 803 811 822 837 853 875 888 908 923 949 957 960 973 979 988 1010 1046 1055 1058 1068 1138 1143 1151 1165 1170 1196 1208 1214 1220 1251 1276 1278 1284 1293 1313 1316 1333 1342 1351 1355 1403 1418 1424 1438 1443 1446 1451 1456 1463 1478 2353 2858 2880 2892 2922 2929 2932 2939 2945 2956 2971 2982 2991 2992 2993 3000 3010 3018 3049 3054 3084", "to_the_nearest_spectators_Å": ["H21–H(l) 2.01", "H8–H(l) 2.26", "H15–N(l) 2.35"]}}, "notes": ["Rh(EtCp)(cod)* is bound differently on the clean face (C to 1 Rh (×2)), so the two faces' values are of unlike states.", "The clean face's top is no saddle.", "In RPBE the reactant lies above the free molecule at this structure, so barriers and rates from that state mean little there."], "doubts": ["The barrier to getting through the layer from the gas has no estimate here, and may be what limits this step."], "run_times": ["a search for a fragment's layers with the learned potential PET-MAD (162 atoms): 2,649 s on 16 vCPUs (AMD EPYC).", "anneals by molecular dynamics, and relaxations with a learned potential, and not DFT (118 atoms): 111 s on one shared H100.", "relaxations with a learned potential, and not DFT (118 atoms): 1 s on one shared H100.", "rev-vdW-DF2 relaxation of a slab in our DFT code, 4 runs (118 atoms): 83 to 121 s each on 16 vCPUs (AMD EPYC).", "rev-vdW-DF2 single point on a slab in our DFT code, with a search for lower electronic states, 3 runs (118 atoms): 119 to 1,979 s each on 16 vCPUs (AMD EPYC, Intel Xeon).", "a search for a fragment's poses with the learned potential PET-MAD (137 atoms): 1,999 s on 16 vCPUs (Intel Xeon).", "a search for a step's saddles with the learned potential PET-MAD, 2 runs (137 to 155 atoms): 4,645 to 6,802 s each on 16 vCPUs (AMD EPYC, Intel Xeon).", "a search for a fragment's poses among spectators with the learned potential PET-MAD (155 atoms): 730 s on 16 vCPUs (AMD EPYC).", "rev-vdW-DF2 search for a saddle and its ends in our DFT code, with the learned potential PET-MAD choosing the steps (155 atoms): 5,504 s on 16 vCPUs (Intel Xeon).", "r²SCAN+rVV10 single point on a slab in our DFT code, with a search for lower electronic states, 2 runs (118 to 155 atoms): 658 to 1,089 s each on 16 vCPUs (AMD EPYC, Intel Xeon).", "optB88-vdW single point on a slab in our DFT code, with a search for lower electronic states, 2 runs (118 to 155 atoms): 117 to 508 s each on 16 vCPUs (AMD EPYC, Intel Xeon).", "RPBE single point on a slab in our DFT code, with a search for lower electronic states, 2 runs (118 to 155 atoms): 104 to 129 s each on 16 vCPUs (AMD EPYC).", "a run of our DFT code that needed more memory (155 atoms): 658 s on 16 vCPUs (Intel Xeon).", "rev-vdW-DF2 single point on a slab in our DFT code, with a search for lower electronic states (155 atoms): 626 s on 32 vCPUs (AMD EPYC).", "rev-vdW-DF2 force constants of an adsorbate by finite differences in our DFT code, 7 runs (155 atoms): 1,499 to 5,505 s each on 16 vCPUs (AMD EPYC, Intel Xeon)."]}